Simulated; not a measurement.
{"formula": "MgMnAsO6", "space_group": "P-31c", "property": "magnetic moments under pressure", "method": {"name": "r²SCAN+U (U = 1.7 eV on Mn), from cells of slightly less and more volume with the shape and atoms relaxed, at 0 K", "program": "dft", "known_error": "In our tests of r²SCAN on three strongly magnetic metals, the net moment's fall with pressure was within 12% of the measured one in two of them, but three times too small in YFe₂, and in 29 crystals whose d ln m/d ln V was 1 or more, another meta-GGA found no magnetic order in half, and typically differed by a factor of two in the rest."}, "notes": ["The remaining notes are on the crystal's structure and ground state.", "r²SCAN+U can choose the wrong magnetic order, or give one to a crystal that really has none."], "caution": "The crystal's structure or ground state is in some doubt; see the notes after the results.", "structure": {"cell": {"a": 4.84, "c": 8.797}, "sites": [["Mg", "2b", 0, 0, 0], ["Mn", "2c", "1/3", "2/3", 0.25], ["As", "2d", "2/3", "1/3", 0.25], ["O", "12i", 0.0092, 0.3625, 0.6361]], "relaxed_in": "r²SCAN+U (U = 1.7 eV on Mn)", "starting_structure": "a calculated one from the Alexandria database"}, "values": {"log_moment_slope_with_log_volume": 0.43, "hydrostatic_bulk_modulus_GPa": 139}, "ground_state": {"method": "r²SCAN+U", "program": "dft", "energy_above_hull_meV_per_atom": 100, "magnetic_order": "ferromagnetic"}, "notes_on_the_results": {"notes": ["With 2% less and more volume (steps of 0.02 in ln V), and the shape and atoms relaxed, in the same magnetic order, the pressure changes by +2.91 and −2.63 GPa, which is a bulk modulus of 139 GPa. Each 1% of volume changes a by 0.19% and c by 0.62%.", "The integral of the spin density's size, which is 0.44 μB per atom, changes by −0.86% when squeezed and by +0.87% when stretched, so d ln m/d ln V is 0.43. The net moment doesn't change.", "The remaining notes are on the crystal's structure and ground state.", "The crystal comes out as a metal with its U, which suits insulators: a U favours moments, and an order of charges or orbitals that would open a gap can be missed."]}, "run_times": {"this_property": ["r²SCAN+U relaxation in a fixed cell, 5 runs (18 atoms, 600 k-points, spin-polarised): from 20 s (3 steps) to 43 s (4 steps) on 16 vCPUs (AMD EPYC), summing to 2.3 min."]}}